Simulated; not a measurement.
{"formula": "Sc2HfNb3N6", "space_group": "C2/m", "property": "relaxed structure and formation energy", "method": {"name": "r²SCAN", "program": "dft", "known_error": "On compounds other than oxides and halides in our tests, it missed measured formation enthalpies by 0.06 eV per atom and volumes by 1.6% on average. Its competing phases and elements may have used any of our builds. Put on one zero, their energies agreed within 0.13 meV per atom in nine of ten, but about one magnetic run in fifty ended in another state."}, "notes": ["A learned potential took the relaxation's first steps, and DFT finished it. No distortion of lower symmetry was looked for, except any that an order of spins or orbitals brings, so the crystal may be unstable against one.", "The values with spin–orbit coupling rest on a further run, with no atom moved. All the others leave it out.", "The hull is built from a list of measured and predicted phases of these elements, in the same method. Most of those were relaxed by a learned potential and then loosely by DFT, which in a few left the potential's cell as it was.", "In our tests the cohesive energies of 22 transition metals missed by 0.4 eV per atom on average, and a compound carries its elements' errors in proportion.", "The states at the Fermi level are averaged over about 0.1 eV.", "A label such as Nb1 counts that element's sites, in the structure's order.", "Our list of phases has no other structure of this formula, so none was compared."], "values": {"formation_energy_eV_per_atom": -1.688, "energy_above_hull_meV_per_atom": 105, "cohesive_energy_eV_per_atom": 6.89, "band_gap_eV": 0.0, "states_at_fermi_level_per_eV_per_atom": 0.3, "unenhanced_sommerfeld_coefficient_mJ_per_K2_per_mol_of_atoms": 0.7, "density_g_per_cm3": 7.95, "volume_Å3_per_atom": 10.99, "magnetic_order": "none", "formation_energy_with_spin_orbit_eV_per_atom": -1.687, "band_gap_with_spin_orbit_eV": 0.0, "states_at_fermi_level_with_spin_orbit_per_eV_per_atom": 0.3, "dimensions_of_bonding": 3, "is_polar": false, "nearest_neighbours_Å": {"Hf–N": 2.19, "Nb–N": 2.19, "Sc–N": 2.2}, "neighbours": {"Sc": "6 N (2 at 2.20, 2 at 2.21 and 2 at 2.24 Å), 6 Nb (2 at 3.11, 2 at 3.16 and 2 at 3.17 Å), 3 Sc (1 at 3.12 and 2 at 3.13 Å) and 3 Hf at 3.13 Å [ScN₆ octahedron]", "Hf": "6 N (4 at 2.19 and 2 at 2.23 Å), 6 Sc at 3.13 Å and 6 Nb (2 at 3.17 and 4 at 3.21 Å) [HfN₆ octahedron]", "Nb1": "6 N (2 at 2.21 and 4 at 2.24 Å), 6 Nb (2 at 3.02 and 4 at 3.18 Å), 4 Sc at 3.16 Å and 2 Hf at 3.17 Å [NbN₆ octahedron]", "Nb2": "6 N (2 at 2.19, 2 at 2.24 and 2 at 2.29 Å), 6 Nb at 3.02 to 3.33 Å, 4 Sc (2 at 3.11 and 2 at 3.17 Å) and 2 Hf at 3.21 Å [NbN₆ octahedron, angles 86 to 95°]", "N1": "3 Nb (1 at 2.21 and 2 at 2.29 Å), 1 Hf at 2.23 Å and 2 Sc at 2.24 Å", "N2": "3 Nb (1 at 2.19 and 2 at 2.24 Å), 1 Hf at 2.19 Å and 2 Sc at 2.20 and 2.21 Å"}, "lowest_mixture_of_other_formulas": [{"formula": "ScNbN2", "space_group": "P6_3/mmc", "share_of_atoms": 0.667, "formation_energy_eV_per_atom": -1.874, "structure_is_by_analogy": true}, {"formula": "HfN", "space_group": "P6_3/mmc", "share_of_atoms": 0.167, "formation_energy_eV_per_atom": -1.918, "structure_is_from": "OQMD"}, {"formula": "NbN", "space_group": "P-62m", "share_of_atoms": 0.167, "formation_energy_eV_per_atom": -1.338, "structure_is_by_analogy": true}], "energy_above_that_mixture_meV_per_atom": 105}, "structure": {"cell": {"a": 5.422, "b": 9.378, "c": 5.486, "beta": 108.97}, "sites": [["Sc", "4g", 0, 0.3335, 0], ["Hf", "2a", 0, 0, 0], ["Nb", "2d", 0, 0.5, 0.5], ["Nb", "4h", 0, 0.1778, 0.5], ["N", "4i", 0.2478, 0, 0.7458], ["N", "8j", 0.2466, 0.1653, 0.2422]], "relaxed_in": "r²SCAN", "before_relaxation": {"source": "a calculated one from the Alexandria database", "space_group": "C2/m", "cell": {"a": 5.454, "b": 9.438, "c": 5.519, "beta": 109.12}, "sites": [["Sc", "4g", 0, 0.3337, 0], ["Hf", "2a", 0, 0, 0], ["Nb", "2d", 0, 0.5, 0.5], ["Nb", "4h", 0, 0.1756, 0.5], ["N", "4i", 0.2474, 0, 0.7488], ["N", "8j", 0.2461, 0.1655, 0.2416]]}}, "notes_on_the_results": {"notes": ["Through its 6 N, Sc shares edges with 3 Sc, 3 Hf and 6 Nb, and corners with 6 Nb. Through its 6 N, Hf shares edges with 6 Sc and 6 Nb, and corners with 6 Nb. Through its 6 N, each Nb shares edges with 4 Sc, 2 Hf and 6 Nb, and corners with 4 Sc and 2 Hf.", "The formation energy is relative to hcp Sc (ferromagnetic in r²SCAN, unlike the real metal; the moments lower that metal by about 40 meV per Sc atom), hcp Hf, bcc Nb and N₂ molecules.", "The HfN in the mixture lies 39 meV per atom below a measured form, which is in space group Fm-3m (COD 1539063).", "No lower state came from starting with parallel or opposed spins."]}, "run_times": {"relaxation_and_ground_state": ["The learned potential PET-MAD, first guess at the structure, which DFT may not use (12 atoms): 13 s on 4 vCPUs (AMD EPYC).", "r²SCAN single point, 4 runs (12 atoms): from 11 s (294 k-points, light settings) to 17 s (84 k-points, spin-polarised) on 4 vCPUs (AMD EPYC), summing to 53 s.", "r²SCAN single point, 9 runs: from 9 s (12 atoms, 294 k-points, spin-polarised, light settings) to 19 s (24 atoms, 144 k-points, spin-polarised, light settings) on 16 vCPUs (AMD EPYC), summing to 1.9 min.", "r²SCAN relaxation, 2 runs (12 atoms): 11 s (288 k-points, 5 steps) and 19 s (9×9×9 k-mesh, 4 steps) on 16 vCPUs (AMD EPYC).", "r²SCAN single point with band energies (12 atoms, 360 k-points, bands at 476 k-points): 11 s on 16 vCPUs (AMD EPYC).", "r²SCAN single point with density of states (12 atoms, 135 k-points, 1,080-point k-mesh for the density of states): 12 s on 16 vCPUs (AMD EPYC).", "r²SCAN+SOC single point with density of states (12 atoms, 135 k-points, 1,080-point k-mesh for the density of states): 35 s on 16 vCPUs (AMD EPYC).", "Together these used 59 vCPU-minutes."]}}